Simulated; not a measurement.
{"formula": "Co4Ga", "space_group": "P-1", "property": "magnetic ground state among collinear orders", "method": {"name": "r²SCAN", "program": "dft", "known_error": "On metals of V to Ni other than oxides and halides in our tests, it told rightly whether a magnet has a net moment or is an antiferromagnet in 82 of 96, made strong magnets' net moments 14% too large on average, and gave moments to 13 of 22 that have no magnetic order. Its competing phases and elements may have used any of our builds. Put on one zero, their energies agreed within 0.13 meV per atom in nine of ten, but about one magnetic run in fifty ended in another state."}, "notes": ["The moments are spins alone, and a site's is that within a sphere whose radius is about 0.4 of its atom's shortest bond.", "A label such as Co1 counts that element's sites, in the structure's order.", "Moments that are too large can reverse the polarisation's sign, as they do in iron.", "r²SCAN puts the magnetic metals Cr, Fe and Co too low in energy beside many of their compounds, so one that has been made can seem unstable, most of all where that element is among its competing phases.", "In our tests r²SCAN made most magnetic metals' net moments too large, a few by over half. A weak moment can be several times too large, and even a large one may not be real."], "caution": "Some of these results are doubtful; see the notes after them.", "structure": {"cell": {"a": 4.39, "b": 6.689, "c": 8.681, "alpha": 101.53, "beta": 98.73, "gamma": 109.93}, "sites": [["Co", "2i", 0.0007, 0.2479, 0.3766], ["Co", "2i", 0.0036, 0.7513, 0.1249], ["Co", "2i", 0.197, 0.1444, 0.6262], ["Co", "2i", 0.1982, 0.6453, 0.8782], ["Co", "2i", 0.3956, 0.5474, 0.624], ["Co", "2i", 0.4022, 0.051, 0.3762], ["Co", "2i", 0.4025, 0.0511, 0.8743], ["Co", "2i", 0.4106, 0.5557, 0.1229], ["Ga", "2i", 0.2018, 0.6509, 0.3733], ["Ga", "2i", 0.2082, 0.1589, 0.1297]], "relaxed_in": "r²SCAN", "starting_structure": "a calculated one from the Alexandria database"}, "values": {"magnetic_order": "ferromagnetic", "kind_of_order_is_decided_in_this_method": false, "net_moment_μB_per_formula_unit": 6.75, "magnetisation_T": 1.38, "site_moments_μB": {"Co1": 1.79, "Co2": 1.77, "Co3": 1.81, "Co4": 1.79, "Co5": 1.73, "Co6": 1.81, "Co7": 1.78, "Co8": 1.83, "Ga1": -0.05, "Ga2": -0.04}, "spin_polarisation_at_fermi_level_percent": -57, "list_of_orders": [{"order": "parallel spins", "energy_meV_per_magnetic_atom": 0}, {"order": "spins opposed in all of the Co8–Co8 pairs at 2.45 Å, none of the Co1–Co3 pairs at 2.46 Å, none of the Co3–Co6 pairs at 2.50 Å and none of the Co5–Co5 pairs at 2.51 Å", "energy_meV_per_magnetic_atom": 62}, {"order": "spins opposed in none of the Co8–Co8 pairs at 2.45 Å, none of the Co1–Co3 pairs at 2.46 Å, none of the Co3–Co6 pairs at 2.50 Å and all of the Co5–Co5 pairs at 2.51 Å", "energy_meV_per_magnetic_atom": 73}]}, "ground_state": {"method": "r²SCAN", "program": "dft", "energy_above_hull_meV_per_atom": 52}, "notes_on_the_results": {"notes": ["By their coarse meshes of k-points, the list's energies can be several meV off.", "The polarisation is averaged over about 0.1 eV, and is negative since it favours the minority spin.", "The search of magnetic orders also led to another form, with space group P2_1/c and 11.43 Å³ per atom, which is 43 meV per atom lower, and which the energy above the hull doesn't count. That form is ferromagnetic, with moments of up to 2.01 μB within atomic spheres.", "The magnetic order is undecided, since the lowest states are too close to rank with confidence. One of them has opposed spins and no net moment, and the values are for another.", "This is the lowest state, but for one that is told of below, found from 46 collinear starts. The list's distances and energies, per Co, are from rougher runs with fewer k-points, on the structure relaxed from parallel spins. With the two compared states relaxed and with the full k-points, the best other state lies 2.8 meV per Co higher. That state (spins opposed in all of the Co8–Co8 pairs at 2.45 Å, none of Co1–Co3 at 2.46 Å, none of Co3–Co6 at 2.50 Å and none of Co5–Co5 at 2.51 Å) ends in a cell of another shape, which differs from this one by a strain of up to 21%, so the difference isn't a coupling of the spins alone. The list leaves out further states, from +89 up.", "A start with parallel spins that is relaxed from the best other state's structure ends in another form, 43 meV per atom below the one whose results are given here. So the difference between the orders holds a change of structure, and isn't only a coupling of the spins."]}}